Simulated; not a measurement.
{"material": "amorphous SiO₂/largely crystalline HfO₂ with an oxide layer of 75% V and 25% Ta", "family": "dipole layers between amorphous silica and largely crystalline hafnia", "design": {"dopant": "Ta", "codopant": "V", "share": 75}, "added_cations_1e14_per_cm2": {"Ta": 1.81, "V": 5.44}, "method": "Learned potentials made this structure. NEP89 quenched the two films, and PET-MAD relaxed them, and then, with every mass set to 25 u, melted the middle of the stack at 5000 K, held it at 3200 K for 4.5 ps, cooled it to 1400 K in 9 ps and then to 100 K, and relaxed it. r²SCAN at 500 eV (PAW, Γ point, dipole correction) then relaxed it for up to 12 steps, towards 0.12 eV/Å. Atoms tagged 0 stayed where the potentials put them, and those tagged 2 moved as one body. The undoped stacks' and crystalline oxides' values were calculated beforehand in the DFT code, with the same PAW files. A threshold shift is the vacuum step of a blank, which is the same stack with a layer of HfO₂, less this stack's.", "check_against_measurements": "This method missed its check: for six elements, differences between mean shifts were 0.32 V off, where 0.25 was allowed and predicting no change gives 0.44. That supports a large change's direction, and not its size. The other quantities are unchecked. No measured shift was compared for V.", "limits": "There is no silicon channel, gate metal or fixed charge, and the layer was put at the interface by hand. The potentials have no explicit long-range electrostatics. PET-MAD's energies favour large dipoles more than r²SCAN's do, so it probably exaggerates differences between layers. The slab's free faces can set its gap. The melt's height is fixed by an assumed volume for each oxide, which the added thickness mostly repeats.", "note": "This is one small glass. Its step scatters from glass to glass by 0.6 to 1.2 V, depending on the layer, so only the mean of many is a prediction. A state's shares are as the DFT code divides it among the atoms, and another division would give other shares.", "zero_of_the_shifts": "The blank only adds HfO₂ to HfO₂, which should shift nothing, yet its vacuum step lies 0.26 ± 0.05 V from that of the stack with no layer, for an unknown cause. So the zero of these shifts is unsure by about that much, and those from the blank were mostly more negative than the measured ones.", "threshold_shift_of_all_cells_V": {"mean": -0.383, "standard_error": 0.068, "cells": 124, "mean_from_the_stack_with_no_layer": -0.123}, "r2SCAN": {"vacuum_step_hafnia_less_silica_eV": -0.421, "slab_gap_eV": 1.882, "highest_filled_state_shares": {"O": 0.94, "Si": 0.0, "Hf": 0.06, "V": 0.0, "Ta": 0.0}, "lowest_empty_state_shares": {"O": 0.28, "Si": 0.02, "Hf": 0.02, "V": 0.68, "Ta": 0.0}, "threshold_shift_V": -0.845, "largest_force_left_eV_per_angstrom": 0.317, "dopants": {"Ta": {"effective_coordination_number": 4.53, "oxygen_bond_angstrom": 1.917, "share_of_its_oxygens_on_Si": 0.36, "share_of_its_oxygens_on_Hf": 0.91}, "V": {"effective_coordination_number": 3.66, "oxygen_bond_angstrom": 1.707, "share_of_its_oxygens_on_Si": 0.33, "share_of_its_oxygens_on_Hf": 0.5}}, "Si_O_Si_bridges": 38, "oxygens_on_one_Si": 20, "O_O_bonds": 0}, "structure_from_the_learned_potentials": {"cell_angstrom": [10.5, 10.5, 30.0], "elements": "O O Si O O O O O O Si Si O Si Si Si O O O Si O O O Si O O O Si Si O O Si O O O Si O Si O O Si O O O O O Si O Si O Si Si O O Si Si Si O O O O O Si O O O O Si Si O O O O Hf O O Hf Hf O O Hf O O O Hf O O O O O O O O O Hf O O O Hf Hf O O Hf O Hf O O Hf O Hf O Hf O O O Hf O Hf Hf O O O O O Hf Hf O Hf Hf Hf Hf O O O O O O Hf O O O O Hf O O V V O O O O O O O Ta V O O V O O O O O V O Ta V O O O O O", "tags": "0111101110000010111110111110000101101110001000100110001101101110110101012112212111112221121122221122211112222121211112222211211211111122112222221111111111111111111111111111", "positions_angstrom": [[4.499, 5.243, 8.156], [1.972, 2.731, 9.873], [3.338, 10.165, 11.216], [5.463, 5.374, 16.305], [8.278, 7.715, 15.656], [5.368, 9.921, 7.986], [2.808, 5.014, 14.695], [1.769, 6.679, 12.871], [10.353, 5.678, 10.695], [0.792, 3.009, 8.807], [7.914, 2.068, 6.532], [8.447, 5.785, 8.666], [2.76, 0.124, 5.792], [0.438, 2.083, 6.022], [8.844, 6.114, 10.197], [2.792, 8.955, 5.379], [8.519, 3.805, 13.302], [8.918, 7.741, 10.104], [7.308, 4.474, 12.493], [7.806, 5.388, 11.208], [9.571, 10.5, 9.822], [0.823, 3.657, 5.637], [4.972, 7.542, 12.054], [6.057, 1.284, 9.956], [9.718, 6.333, 13.99], [8.19, 1.768, 11.289], [10.389, 2.071, 17.386], [3.788, 9.513, 8.18], [1.086, 4.467, 8.088], [6.609, 2.054, 5.527], [2.963, 7.455, 6.21], [5.011, 6.525, 10.729], [4.731, 3.863, 5.902], [6.087, 0.596, 12.505], [4.178, 5.4, 9.78], [4.02, 1.155, 5.374], [3.218, 2.777, 10.899], [6.542, 5.507, 13.528], [4.25, 6.801, 13.301], [8.201, 5.135, 7.209], [9.337, 1.757, 5.779], [6.716, 5.608, 6.64], [0.174, 1.411, 11.725], [8.079, 3.522, 7.237], [2.84, 0.066, 7.411], [6.01, 0.874, 8.402], [4.287, 3.857, 10.317], [5.057, 2.26, 6.06], [9.622, 5.495, 6.439], [9.548, 1.492, 10.528], [6.586, 1.739, 11.436], [3.342, 8.028, 7.687], [1.396, 0.926, 5.332], [5.08, 5.308, 6.627], [9.052, 9.211, 10.696], [2.867, 6.538, 14.074], [7.493, 1.018, 7.723], [1.22, 7.982, 10.522], [9.985, 9.199, 12.059], [1.676, 6.366, 6.226], [2.634, 5.807, 10.131], [6.922, 9.681, 12.66], [9.899, 2.764, 9.604], [4.261, 6.503, 5.829], [3.24, 9.724, 9.68], [6.297, 3.258, 11.977], [0.707, 5.04, 6.576], [9.836, 7.146, 15.37], [0.707, 1.94, 7.604], [2.496, 9.968, 16.872], [5.08, 1.998, 7.673], [7.591, 9.627, 11.184], [9.05, 4.655, 23.129], [5.013, 10.382, 20.772], [8.895, 2.254, 21.222], [3.798, 2.068, 24.235], [7.298, 2.069, 24.237], [2.809, 7.356, 15.511], [5.547, 6.018, 24.61], [9.578, 4.418, 14.85], [1.129, 7.684, 18.009], [3.668, 7.073, 18.154], [8.948, 4.968, 20.89], [3.359, 1.452, 17.095], [0.294, 8.792, 22.853], [9.051, 3.213, 24.659], [3.798, 8.791, 22.85], [0.205, 5.97, 16.174], [7.042, 8.348, 19.518], [3.802, 6.069, 22.651], [3.66, 1.744, 19.182], [4.071, 4.627, 19.593], [7.292, 8.79, 22.852], [9.043, 9.904, 23.136], [7.296, 6.071, 22.651], [9.044, 0.769, 24.609], [2.006, 4.858, 21.046], [0.399, 6.195, 20.489], [5.546, 9.908, 23.139], [7.302, 3.541, 22.843], [2.047, 3.211, 24.652], [10.416, 1.225, 20.534], [6.136, 4.541, 21.08], [2.013, 5.966, 17.186], [2.913, 2.137, 15.12], [0.298, 6.072, 22.65], [5.551, 4.657, 23.128], [5.547, 0.772, 24.616], [0.295, 7.314, 24.239], [5.344, 7.178, 20.805], [3.796, 7.315, 24.239], [3.098, 4.249, 17.409], [9.042, 8.459, 24.664], [1.901, 7.41, 20.615], [5.317, 4.233, 17.954], [0.652, 10.299, 19.161], [7.129, 6.4, 20.476], [0.296, 2.068, 24.233], [2.046, 6.016, 24.606], [3.8, 3.54, 22.841], [2.046, 0.769, 24.606], [0.294, 0.82, 22.65], [1.663, 2.195, 20.68], [7.674, 3.438, 20.314], [7.293, 7.315, 24.24], [4.889, 10.41, 17.406], [2.309, 3.568, 19.375], [2.046, 9.903, 23.134], [8.783, 9.872, 15.656], [4.114, 8.496, 16.848], [10.441, 0.254, 14.194], [6.932, 5.271, 18.845], [9.686, 2.212, 18.836], [9.094, 9.986, 20.875], [3.804, 0.82, 22.652], [2.046, 8.458, 24.662], [3.616, 6.411, 20.505], [1.014, 5.131, 18.801], [7.294, 0.821, 22.653], [0.298, 3.541, 22.839], [5.543, 8.462, 24.668], [2.05, 4.655, 23.128], [9.047, 6.018, 24.608], [5.549, 3.215, 24.654], [8.564, 8.957, 19.525], [0.452, 10.49, 12.678], [9.851, 3.126, 16.333], [5.08, 2.427, 16.927], [9.121, 9.122, 17.86], [2.854, 3.304, 12.404], [1.509, 2.212, 17.723], [7.872, 9.87, 13.926], [3.729, 1.256, 11.169], [6.67, 6.32, 15.271], [3.61, 0.722, 20.741], [9.234, 7.414, 20.122], [8.007, 5.182, 15.85], [2.406, 3.383, 14.094], [0.775, 3.413, 14.05], [7.161, 0.242, 18.937], [6.326, 8.146, 12.741], [10.236, 0.564, 16.701], [2.136, 10.124, 12.336], [6.4, 1.026, 17.759], [4.261, 8.965, 11.767], [0.73, 9.42, 17.581], [1.356, 6.53, 11.106], [7.424, 0.692, 16.438], [2.406, 10.109, 20.95], [5.65, 7.959, 15.797], [0.035, 8.612, 15.657], [6.638, 2.693, 18.704]]}, "structure_after_r2SCAN": {"cell_angstrom": [10.5, 10.5, 30.0], "elements": "O O Si O O O O O O Si Si O Si Si Si O O O Si O O O Si O O O Si Si O O Si O O O Si O Si O O Si O O O O O Si O Si O Si Si O O Si Si Si O O O O O Si O O O O Si Si O O O O Hf O O Hf Hf O O Hf O O O Hf O O O O O O O O O Hf O O O Hf Hf O O Hf O Hf O O Hf O Hf O Hf O O O Hf O Hf Hf O O O O O Hf Hf O Hf Hf Hf Hf O O O O O O Hf O O O O Hf O O V V O O O O O O O Ta V O O V O O O O O V O Ta V O O O O O", "tags": "0111101110000010111110111110000101101110001000100110001101101110110101012112212111112221121122221122211112222121211112222211211211111122112222221111111111111111111111111111", "positions_angstrom": [[4.499, 5.243, 8.156], [2.032, 2.688, 9.783], [3.487, 10.108, 11.156], [5.211, 5.093, 16.052], [8.08, 7.402, 15.526], [5.368, 9.921, 7.986], [2.716, 4.947, 14.586], [1.641, 6.591, 12.782], [10.368, 5.523, 10.626], [0.792, 3.009, 8.807], [7.914, 2.068, 6.532], [8.447, 5.785, 8.666], [2.76, 0.124, 5.792], [0.438, 2.083, 6.022], [8.859, 6.03, 10.201], [2.792, 8.955, 5.379], [8.428, 3.613, 13.16], [8.987, 7.64, 10.195], [7.244, 4.331, 12.37], [7.785, 5.266, 11.132], [9.648, 10.384, 9.839], [0.823, 3.657, 5.637], [5.044, 7.466, 11.973], [6.083, 1.164, 9.961], [9.451, 6.146, 13.728], [8.262, 1.602, 11.287], [10.124, 1.776, 17.16], [3.788, 9.513, 8.18], [1.086, 4.467, 8.088], [6.609, 2.054, 5.527], [2.963, 7.455, 6.21], [5.1, 6.432, 10.675], [4.731, 3.863, 5.902], [6.149, 0.465, 12.509], [4.227, 5.336, 9.77], [4.02, 1.155, 5.374], [3.262, 2.724, 10.821], [6.38, 5.317, 13.355], [4.146, 6.794, 13.146], [8.201, 5.135, 7.209], [9.337, 1.757, 5.779], [6.716, 5.608, 6.64], [0.318, 1.324, 11.684], [8.079, 3.522, 7.237], [2.84, 0.066, 7.411], [6.01, 0.874, 8.402], [4.349, 3.787, 10.251], [5.057, 2.26, 6.06], [9.622, 5.495, 6.439], [9.645, 1.381, 10.542], [6.658, 1.585, 11.425], [3.342, 8.028, 7.687], [1.396, 0.926, 5.332], [5.08, 5.308, 6.627], [9.141, 9.121, 10.764], [2.783, 6.463, 13.929], [7.493, 1.018, 7.723], [1.178, 7.873, 10.417], [10.038, 9.157, 12.137], [1.676, 6.366, 6.226], [2.689, 5.736, 10.148], [6.972, 9.538, 12.633], [9.932, 2.694, 9.632], [4.261, 6.503, 5.829], [3.189, 9.705, 9.648], [6.28, 3.101, 11.853], [0.707, 5.04, 6.576], [9.646, 6.961, 15.084], [0.707, 1.94, 7.604], [2.318, 9.752, 16.59], [5.08, 1.998, 7.673], [7.629, 9.482, 11.162], [8.799, 4.234, 22.842], [4.675, 10.071, 20.376], [8.69, 1.828, 21.032], [3.548, 1.647, 23.947], [7.048, 1.648, 23.949], [2.685, 7.277, 15.336], [5.296, 5.596, 24.322], [9.434, 4.219, 14.713], [1.015, 7.462, 17.658], [3.474, 6.707, 17.954], [8.706, 4.558, 20.6], [3.146, 1.216, 16.826], [0.044, 8.371, 22.566], [8.8, 2.792, 24.371], [3.547, 8.37, 22.562], [0.061, 5.787, 15.86], [6.791, 8.002, 19.291], [3.551, 5.648, 22.363], [3.39, 1.461, 18.891], [3.81, 4.266, 19.34], [7.042, 8.369, 22.564], [8.792, 9.483, 22.849], [7.045, 5.65, 22.363], [8.793, 0.348, 24.321], [1.723, 4.468, 20.756], [0.158, 5.819, 20.231], [5.295, 9.486, 22.852], [7.052, 3.12, 22.555], [1.796, 2.789, 24.365], [10.217, 0.839, 20.293], [5.908, 4.144, 20.78], [1.869, 5.679, 16.921], [2.824, 2.002, 14.85], [0.048, 5.65, 22.362], [5.3, 4.236, 22.84], [5.296, 0.351, 24.328], [0.044, 6.893, 23.952], [5.091, 6.816, 20.568], [3.546, 6.894, 23.952], [2.874, 3.892, 17.139], [8.791, 8.038, 24.376], [1.642, 7.037, 20.351], [5.083, 3.934, 17.716], [0.42, 10.033, 18.819], [6.863, 6.017, 20.206], [0.046, 1.647, 23.945], [1.795, 5.594, 24.318], [3.55, 3.118, 22.553], [1.796, 0.348, 24.318], [0.043, 0.399, 22.362], [1.464, 1.822, 20.422], [7.487, 3.006, 20.115], [7.042, 6.894, 23.953], [4.669, 10.149, 17.257], [2.047, 3.229, 19.094], [1.795, 9.481, 22.846], [8.362, 9.521, 15.752], [3.942, 8.238, 16.74], [11.104, 0.264, 14.157], [6.633, 5.022, 18.524], [9.469, 1.941, 18.635], [8.893, 9.6, 20.621], [3.553, 0.399, 22.364], [1.795, 8.037, 24.374], [3.376, 6.052, 20.234], [0.816, 4.858, 18.478], [7.043, 0.4, 22.365], [0.048, 3.119, 22.551], [5.293, 8.041, 24.38], [1.799, 4.233, 22.84], [8.796, 5.596, 24.32], [5.298, 2.794, 24.366], [8.332, 8.567, 19.313], [0.694, 10.393, 12.628], [9.616, 2.855, 16.12], [4.877, 2.146, 16.678], [8.931, 8.726, 17.682], [2.821, 3.311, 12.278], [1.248, 1.902, 17.418], [7.964, 9.72, 13.865], [3.782, 1.219, 11.134], [6.491, 6.053, 15.133], [3.274, 0.395, 20.445], [8.974, 7.016, 19.892], [7.8, 4.89, 15.688], [2.318, 3.309, 13.942], [0.685, 3.343, 13.9], [7.011, -0.091, 18.693], [6.361, 8.002, 12.785], [9.87, 0.277, 16.472], [2.341, 9.901, 12.27], [6.146, 0.746, 17.605], [4.536, 8.939, 11.528], [0.571, 9.172, 17.229], [1.336, 6.429, 11.016], [7.08, 0.502, 16.202], [2.083, 9.758, 20.678], [5.528, 7.732, 15.774], [-0.231, 8.45, 15.385], [6.38, 2.375, 18.506]]}, "run_times": ["melt and quench of 2 cells with the learned potential PET-MAD, 64 runs (172 atoms): 4,335 to 5,712 s each on 4 vCPUs (AMD EPYC).", "r²SCAN relaxation, 128 runs (172 atoms): 114 to 1,247 s each on 16 vCPUs (AMD EPYC, Intel Xeon).", "HSE06 single point, 4 runs (172 atoms): 740 to 2,369 s each on 16 vCPUs (AMD EPYC, Intel Xeon)."]}